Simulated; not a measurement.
{"formula": "Mg2FeTeO6", "space_group": "P1", "property": "electric field gradients and quadrupole couplings", "method": {"name": "r²SCAN+U (U = 2.5 eV on Fe)", "program": "dft", "known_error": "In our tests on 74 crystals, none a known magnet or with a U, 83 quadrupole couplings lay typically 10% from the measured ones, but small ones can be far off, and in four salts with nearly degenerate d orbitals Fe's Mössbauer splittings were mostly 1.6 to 3 times too large."}, "notes": ["The gradients are for atoms at rest. Vzz is the tensor's principal value of largest size. A coupling is the size of eQVzz/h, for the isotope's tabulated quadrupole moment Q (Stone, IAEA, INDC(NDS)-0833, 2021). A site's number counts its element's sites in the structure's order.", "Spin–orbit coupling is left out, which can move the gradients at and beside Te. In our tests it moved some heavy elements' by next to nothing, and Bi's in Bi₂Se₃ by over half.", "The gradients are those of the magnetic state, whose order, uneven filling of the orbitals or slight distortion can give a site a gradient or an asymmetry that the structure's symmetry forbids. Where it makes a site's atoms differ, the largest is given. An NQR line leaves out the hyperfine field of that order, which would split it.", "The remaining notes are on the crystal's structure and ground state.", "In our tests on oxides, the gap in r²SCAN with a U missed measured ones by 0.5 eV on average, and was about as often too wide as too narrow.", "r²SCAN+U can choose the wrong magnetic order, or give one to a crystal that really has none."], "caution": "Some of these results are doubtful; see the notes after them.", "values": {"sites": {"Mg1": {"Vzz_1e21_V_per_m2": 0.63, "asymmetry": 0.86, "Vzz_axis": "at 58° to its shortest bond (to O)", "isotope": "25Mg", "quadrupole_coupling_size_MHz": 3.02, "highest_NQR_line_MHz": 0.817}, "Mg2": {"Vzz_1e21_V_per_m2": 1.08, "asymmetry": 0.15, "Vzz_axis": "at 68° to its shortest bond (to O)", "isotope": "25Mg", "quadrupole_coupling_size_MHz": 5.19, "highest_NQR_line_MHz": 1.55}, "Fe": {"Vzz_1e21_V_per_m2": 17.7, "asymmetry": 0.05}, "Te": {"Vzz_1e21_V_per_m2": 3.5, "asymmetry": 0.13}, "O1": {"Vzz_1e21_V_per_m2": 12.1, "asymmetry": 0.2, "isotope": "17O", "quadrupole_coupling_size_MHz": 7.52, "highest_NQR_line_MHz": 2.24}, "O2": {"Vzz_1e21_V_per_m2": 10.7, "asymmetry": 0.16, "isotope": "17O", "quadrupole_coupling_size_MHz": 6.65, "highest_NQR_line_MHz": 1.98}, "O3": {"Vzz_1e21_V_per_m2": 12.1, "asymmetry": 0.21, "isotope": "17O", "quadrupole_coupling_size_MHz": 7.49, "highest_NQR_line_MHz": 2.23}, "O4": {"Vzz_1e21_V_per_m2": 10.4, "asymmetry": 0.17, "isotope": "17O", "quadrupole_coupling_size_MHz": 6.46, "highest_NQR_line_MHz": 1.93}, "O5": {"Vzz_1e21_V_per_m2": 11.6, "asymmetry": 0.22, "isotope": "17O", "quadrupole_coupling_size_MHz": 7.17, "highest_NQR_line_MHz": 2.13}, "O6": {"Vzz_1e21_V_per_m2": 9.72, "asymmetry": 0.18, "isotope": "17O", "quadrupole_coupling_size_MHz": 6.01, "highest_NQR_line_MHz": 1.79}}}, "structure": {"cell": {"a": 5.156, "b": 5.18, "c": 5.507, "alpha": 117.1, "beta": 91.07, "gamma": 119.43}, "sites": [["Mg", "1a", 0, 0, 0], ["Mg", "1a", 0.4911, 0.9807, 0.4755], ["Fe", "1a", 0.2818, 0.5599, 0.8455], ["Te", "1a", 0.7951, 0.5859, 0.3857], ["O", "1a", 0.0569, 0.4746, 0.1795], ["O", "1a", 0.1736, 0.0466, 0.6515], ["O", "1a", 0.4223, 0.1193, 0.1815], ["O", "1a", 0.5995, 0.7678, 0.6544], ["O", "1a", 0.6901, 0.7505, 0.1725], ["O", "1a", 0.8855, 0.472, 0.6578]], "relaxed_in": "r²SCAN+U (U = 2.5 eV on Fe)", "starting_structure": "a calculated one from the Alexandria database"}, "ground_state": {"method": "r²SCAN+U", "program": "dft", "energy_above_hull_meV_per_atom": 61, "magnetic_order": "antiferromagnetic"}, "notes_on_the_results": {"notes": ["Where the asymmetry is near 1, Vzz's sign and axis say little.", "The remaining notes are on the crystal's structure and ground state.", "The electrons with a U may settle in several states, and this is the lowest that a search found in this cell."]}, "run_times": {"this_property": ["r²SCAN+U single point with electric field gradients (20 atoms, 196 k-points, spin-polarised): 67 s on 16 vCPUs (AMD EPYC)."]}}